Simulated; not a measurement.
{"formula": "LaPdCuGe2", "space_group": "I-4m2", "property": "plasma frequency and Fermi velocity", "method": {"name": "r²SCAN", "program": "The DFT code and BoltzTraP2 26.3.1", "known_error": "In our tests on 28 metals, its plasma frequencies missed the measured ones by 13% in the median and were mostly too high, most of all in the magnets Fe and FeSn, at 1.7 and 2.6 times the measured."}, "notes": ["BoltzTraP2 interpolated the bands from 180 irreducible k-points. The sums over the Fermi surface are at 300 K, without spin–orbit coupling. The plasma frequency is Drude's, unscreened. All electrons are taken to have one mean free path λ, which isn't calculated. Correlations that make electrons heavier are left out."], "structure": {"cell": {"a": 4.303, "c": 10.182}, "sites": [["La", "2a", 0, 0, 0], ["Pd", "2c", 0, 0.5, 0.25], ["Cu", "2d", 0, 0.5, 0.75], ["Ge", "4e", 0, 0, 0.3756]], "relaxed_in": "r²SCAN", "starting_structure": "a calculated one from the Alexandria database"}, "values": {"plasma_frequency_eV": 5.42, "rms_fermi_velocity_1e5_m_per_s": 7.69, "resistivity_times_mean_free_path_1e-16_ohm_m2": 13.3, "lowest_plasma_frequency_eV": 4.84, "highest_plasma_frequency_eV": 6.43, "resistivity_times_mean_free_path_along_best_axis_1e-16_ohm_m2": 9.67, "resistivity_times_mean_free_path_along_worst_axis_1e-16_ohm_m2": 16.4}, "ground_state": {"method": "r²SCAN", "program": "dft", "energy_above_hull_meV_per_atom": 2, "magnetic_order": "none"}, "notes_on_the_results": {"notes": ["The plasma frequency is 4.84 eV in the ab plane and 6.43 along c, with a root mean square of 5.42. On their own k-mesh, these sums have 0.36 states per eV and atom at the Fermi level.", "The resistivity times λ is 16.4 × 10⁻¹⁶ Ω m² in the ab plane and 9.67 along c, with a harmonic mean of 13.3."]}, "run_times": {"this_property": ["r²SCAN single point with band energies, 3 runs (5 atoms, 512 k-points): from 16 s (bands at 89 k-points) to 33 s (bands at 320 k-points) on 4 vCPUs (AMD EPYC), summing to 71 s.", "BoltzTraP2, band interpolation and Boltzmann transport, 2 runs (5 atoms, 3 bands): 9 s (89 irreducible k-points) and 10 s (180 irreducible k-points) on 4 vCPUs (Intel Xeon).", "Together these used 6.0 vCPU-minutes."]}}